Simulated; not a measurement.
{"formula": "Cd(SO2)2(AsF6)2", "space_group": "Fdd2", "property": "refractive index and optical absorption", "method": {"name": "r²SCAN by independent particles, moved to HSE06's gap, without excitons, local fields, phonons or spin–orbit coupling", "program": "dft", "known_error": "In our tests on 54 crystals with direct gaps over 1.2 eV, it missed the refractive index measured below the gap by 3% on average, while Abbe numbers were about a quarter too high, and absorption near the edge was often only half the measured."}, "notes": ["The remaining notes are on the crystal's structure and ground state.", "The gap of a halide in r²SCAN is typically 25 to 35% too narrow, by our tests."], "caution": "The crystal's structure or ground state is in some doubt; see the notes after the results.", "structure": {"cell": {"a": 15.277, "b": 17.871, "c": 8.398}, "sites": [["Cd", "8a", 0, 0, 0.0424], ["As", "16b", 0.0793, 0.196, 0.9314], ["S", "16b", 0.0752, 0.1221, 0.4273], ["O", "16b", 0.0586, 0.0755, 0.2911], ["O", "16b", 0.1124, 0.4325, 0.656], ["F", "16b", 0.0031, 0.1985, 0.0827], ["F", "16b", -0.0011, 0.1847, 0.7917], ["F", "16b", 0.0908, 0.4414, 0.0372], ["F", "16b", 0.0867, 0.4547, 0.3251], ["F", "16b", 0.084, 0.097, 0.955], ["F", "16b", 0.0749, 0.293, 0.9123]], "relaxed_in": "r²SCAN", "starting_structure": "a calculated one from the Materials Project"}, "values": {"refractive_index_at_long_wavelengths": 1.54, "electronic_permittivity": 2.38, "refractive_index_at_589_nm": 1.56, "refractive_index_at_589_nm_by_polarisation": {"along a": 1.55, "along b": 1.59, "along c": 1.53}, "birefringence_at_long_wavelengths": 0.056, "birefringence_at_589_nm": 0.061, "abbe_number": 50, "onset_of_direct_absorption_at_1_per_μm_eV": 5.11, "onset_above_band_gap_eV": 0.04, "onset_of_direct_absorption_at_10_per_μm_eV": 6.34, "direct_absorption_at_589_nm_per_μm": 0, "efficiency_of_an_ideal_solar_cell_0.5_μm_thick_by_direct_absorption_percent": 0.0}, "ground_state": {"method": "r²SCAN", "program": "dft", "energy_above_hull_meV_per_atom": 26, "magnetic_order": "none"}, "notes_on_the_results": {"notes": ["Every transition is moved up by 1.35 eV, which makes the least direct gap 5.08 eV, as in HSE06. That is also its band gap.", "The transition across r²SCAN's least direct gap, at Γ, is forbidden or nearly so: its Kane energy 2|p|²/m is under 0.01 eV. The first transition at that point whose mean Kane energy is 1 eV or more lies 1.47 eV higher.", "Some polarisation reaches 1 per μm at 5.10 eV, and at 5.57 eV all of them do, a spread of 0.47 eV. By axis, it is first reached at 5.10 eV along a, 5.23 eV along b and 5.57 eV along c.", "Up to 12 eV, the mean ε₂, smoothed by 0.1 eV, has 5 peaks, of which the lowest in energy and the most prominent are 0.26 at 5.6 eV, 2.4 at 6.9 eV, 1.4 at 9.9 eV and 1.6 at 10.9 eV.", "The onsets share the error of HSE06's gap. In our tests on crystals other than halides to which it gave 4 to 6 eV, HSE06 missed 14 measured band gaps by 0.4 eV on average, nearly always too narrow, and 28 edges of absorption by as much, either way.", "The remaining notes are on the crystal's structure and ground state.", "The crystal's relaxation moved far from the starting structure."]}, "run_times": {"this_property": ["HSE06 single point with band energies (42 atoms, 3×3×3 k-mesh, bands at 4 k-points): 59 s on 32 vCPUs (AMD EPYC).", "r²SCAN single point with independent-particle optics (42 atoms, 32 k-points, 16-point k-mesh for the optics, 294 bands, k·p interpolation between the k-points): 3.1 min on 4 vCPUs (AMD EPYC).", "r²SCAN single point with independent-particle optics (42 atoms, 32 k-points, 1 k-point for the optics, 72 empty bands): 36 s on 16 vCPUs (AMD EPYC).", "Together these used 53 vCPU-minutes."]}}